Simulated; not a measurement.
{"formula": "Rb2NaUS4", "space_group": "P2/m", "property": "altermagnetism and spin splitting", "method": {"name": "r²SCAN+rVV10", "program": "dft", "known_error": "Its classing of a given order agreed with a second analysis for all 137 antiferromagnets in our tests, so it is as sure as the calculated order and structure."}, "notes": ["The values leave out spin–orbit coupling.", "The remaining notes are on the crystal's structure and ground state.", "A partly filled 5f shell has several states in r²SCAN, and a calculation can end in one that is up to 0.1 eV per atom above the lowest, with another gap and another ranking of the magnetic orders.", "The moments on uranium are the spins alone, without the orbital moment, which opposes the spin and is usually as large or larger. The real moments on uranium, and their order, may be quite different, or they may vanish.", "r²SCAN puts the filled 5f levels of uranium too high and the empty ones too low, so the real gap may be much wider than r²SCAN's.", "With spin–orbit coupling a gap in r²SCAN+rVV10 is usually too narrow, so it needn't be nearer the real one than the gap without.", "r²SCAN+rVV10 can choose the wrong magnetic order, or give one to a crystal that really has none."], "structure": {"cell": {"a": 7.035, "b": 4.142, "c": 7.861, "beta": 107.27}, "sites": [["Rb", "1a", 0, 0, 0], ["Rb", "1e", 0.5, 0.5, 0], ["Na", "1f", 0, 0.5, 0.5], ["U", "1g", 0.5, 0, 0.5], ["S", "2m", 0.268, 0, 0.6922], ["S", "2n", 0.2895, 0.5, 0.3102]], "relaxed_in": "r²SCAN+rVV10", "starting_structure": "a calculated one from the Alexandria database"}, "values": {"is_altermagnet": false, "largest_spin_moment_within_a_sphere_μB": 1.18}, "ground_state": {"method": "r²SCAN+rVV10", "program": "dft", "energy_above_hull_meV_per_atom": 16, "magnetic_order": "antiferromagnetic"}, "notes_on_the_results": {"notes": ["In the calculated order, spins are opposed in all of the U–U pairs at 4.14 Å. The real crystal's pattern can be another.", "It isn't an altermagnet, since a translation takes one spin's atoms to the other's, which makes the two spins' bands the same at every k-point. None of the orders that were searched is one."]}}